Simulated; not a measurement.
{"formula": "Zr6PtGa", "space_group": "Pm-3", "property": "magnetic moments under pressure", "method": {"name": "r²SCAN, from cells of slightly less and more volume with the shape and atoms relaxed, at 0 K", "program": "dft", "known_error": "In our tests of r²SCAN on three strongly magnetic metals, the net moment's fall with pressure was within 12% of the measured one in two of them, but three times too small in YFe₂, and in 29 crystals whose d ln m/d ln V was 1 or more, another meta-GGA found no magnetic order in half, and typically differed by a factor of two in the rest."}, "notes": ["The values leave out spin–orbit coupling."], "caution": "Some of these results are doubtful; see the notes after them.", "structure": {"cell": {"a": 5.463}, "sites": [["Zr", "6f", 0.246, 0, 0.5], ["Pt", "1a", 0, 0, 0], ["Ga", "1b", 0.5, 0.5, 0.5]], "relaxed_in": "r²SCAN", "starting_structure": "a calculated one from the Alexandria database"}, "values": {"log_moment_slope_with_log_volume": null, "hydrostatic_bulk_modulus_GPa": 117}, "ground_state": {"method": "r²SCAN", "program": "dft", "energy_above_hull_meV_per_atom": 42, "magnetic_order": "ferromagnetic", "kind_of_order_is_decided_in_this_method": false}, "notes_on_the_results": {"notes": ["With 2% less and more volume (steps of 0.02 in ln V), and the shape and atoms relaxed, in the same magnetic order, the pressure changes by +2.42 and −2.26 GPa, which is a bulk modulus of 117 GPa.", "The integral of the spin density's size, which is 0.07 μB per atom, changes by −31.17% when squeezed and by +17.42% when stretched. Those make no single slope, as where the spin state changes. The squeezed side alone gives a d ln m/d ln V of 15.58 and the stretched side 8.71, and neither counts as a result.", "The remaining notes are on the crystal's structure and ground state.", "The magnetic order is undecided, since the lowest states are too close to rank with confidence. DFT often gives a metal weak moments that the real one lacks, so this one's may not be real."]}, "run_times": {"this_property": ["r²SCAN relaxation in a fixed cell, 3 runs (8 atoms, 9×9×9 k-mesh, spin-polarised, 3 steps): 15 to 18 s each on 16 vCPUs (AMD EPYC), summing to 51 s."]}}